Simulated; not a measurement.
{"formula": "VRuAs", "space_group": "Pnma", "property": "altermagnetism and spin splitting", "method": {"name": "r²SCAN", "program": "The DFT code and BoltzTraP2 26.3.1", "known_error": "Its classing of a given order agreed with a second analysis for all 137 antiferromagnets in our tests, and r²SCAN overstated the largest splitting by 40% in the one metal that we set against photoemission (Yang et al., arXiv:2405.12575)."}, "notes": ["The remaining notes are on the crystal's structure and ground state.", "r²SCAN can give a metal moments that are too large, or that the real one lacks, and can choose the wrong order.", "r²SCAN's large moments on V made several metals' volumes over 5% too large in our tests."], "structure": {"cell": {"a": 6.185, "b": 3.963, "c": 7.15}, "sites": [["V", "4c", 0.0243, 0.25, 0.1773], ["Ru", "4c", 0.1557, 0.25, 0.5543], ["As", "4c", 0.2665, 0.25, 0.8743]], "relaxed_in": "r²SCAN", "starting_structure": "a calculated one from the Open Quantum Materials Database"}, "values": {"is_altermagnet": true, "largest_spin_moment_within_a_sphere_μB": 1.82, "wave_type": "d", "mean_splitting_in_the_top_1_eV_of_filled_states_eV": 0.038, "mean_splitting_in_the_bottom_1_eV_of_empty_states_eV": 0.059, "largest_splitting_in_those_filled_states_eV": 0.292, "largest_spin_polarisation_of_a_current_percent": null, "is_clearly_below_other_sorts_of_order": null, "best_other_order_less_best_altermagnet_meV_per_magnetic_atom": 22}, "ground_state": {"method": "r²SCAN", "program": "dft", "energy_above_hull_meV_per_atom": 18, "magnetic_order": "antiferromagnetic"}, "notes_on_the_results": {"notes": ["In the calculated order, spins are parallel out to 3.23 Å, and opposed in all of the V–V pairs at 3.26 Å and in none at 3.96 Å. The real crystal's pattern can be another.", "It is an altermagnet, of d-wave type. No translation or inversion takes one spin's atoms to the other's, but a twofold screw rotation does. So the two spins' bands are split, with a sign that changes across two surfaces through Γ. Of the orders that were searched, the best that isn't an altermagnet lies 22 meV per V higher. That compares the best order of each sort on the structure and k-points of the search's rougher runs, and so leaves out what each gains by relaxing. An order that alternates from cell to cell is no altermagnet. For each of the 7 distinct ways to double the cell, the one that is most like this order was also run, with no atom moved from this order's own relaxed structure. The lowest of those, which alternates across the (001) planes, lies 55 meV per V higher. The energy that is given for the best other order counts the lowest of the doubled cells too.", "The splittings leave out spin–orbit coupling, and are between each band and the same band of the other spin at its k-point. A mean splitting is over a mesh of 1,009 k-points that is skewed to keep off the planes where symmetry allows no splitting. The largest splitting found in the top 1 eV of the filled states is 0.29 eV, between −0.34 and −0.05 eV from the Fermi level, at a point near k = (0.19, 0.2, 0.28). Bands are paired in order of energy, which understates a splitting where they cross. By BoltzTraP2, at 300 K and with one relaxation time for both spins, a current is polarised by 2% at most, which is less than the k-mesh resolves. Here k is in the reciprocal axes of the conventional cell.", "The remaining notes are on the crystal's structure and ground state.", "The crystal lies 18 meV per atom above another structure of this formula, one from OQMD in space group F-43m."]}, "run_times": {"this_property": ["r²SCAN single point with band energies (12 atoms, 540 k-points, bands at 504 k-points, spin-polarised): 51 s on 16 vCPUs (Intel Xeon).", "BoltzTraP2, band interpolation and Boltzmann transport for one spin (12 atoms, 9 bands, 325 irreducible k-points): 3 s on 16 vCPUs (Intel Xeon).", "r²SCAN single point, 8 runs (spin-polarised): from 18 s (12 atoms, 256 k-points) to 85 s (24 atoms, 128 k-points) on 16 vCPUs, summing to 7.6 min.", "Together these used 2.3 vCPU-hours."]}}